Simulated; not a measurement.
{"formula": "La7Mo7O30", "space_group": "R-3", "property": "pair of antisites", "of": {"defect": "La and Mo on each other's sites", "charge": 0}, "method": {"name": "r²SCAN+U (U = 2.7 eV on Mo) supercell, relaxed in a fixed cell", "program": "dft", "known_error": "It wasn't checked against measurement; in our tests larger cells changed it by up to 0.52 eV, and may change it by more where the two atoms aren't neighbours or leave their sites."}, "notes": ["Two nearby atoms of unlike elements, from among La and Mo, were exchanged in a ferromagnetic supercell of 88 atoms that repeats every 10.9 Å, and all atoms were relaxed in the fixed cell.", "Only the neutral defect was calculated, though in a crystal with a gap a charged one may cost less.", "An element's sites are numbered in the order in which the structure lists them.", "The remaining notes are on the crystal's structure and ground state.", "The gap in r²SCAN+U may be too narrow, but a U on Mo or W can also open a gap in a crystal that is really a metal.", "r²SCAN+U can choose the wrong magnetic order, or give one to a crystal that really has none."], "caution": "Some of these results are doubtful; see the notes after them.", "structure": {"cell": {"a": 17.081, "c": 6.873}, "sites": [["La", "3a", 0, 0, 0], ["La", "18f", 0.0137, 0.2168, 0.3295], ["Mo", "3b", 0, 0, 0.5], ["Mo", "18f", 0.0088, 0.1965, 0.8292], ["O", "18f", 0.0373, 0.9279, 0.3048], ["O", "18f", 0.0421, 0.4224, 0.6622], ["O", "18f", 0.0522, 0.5936, 0.9737], ["O", "18f", 0.0557, 0.8831, 0.9595], ["O", "18f", 0.0952, 0.2391, 0.6397]], "relaxed_in": "r²SCAN+U (U = 2.7 eV on Mo)", "starting_structure": "a calculated one from the Materials Project"}, "values": {"energy_to_exchange_two_nearby_atoms_eV": 3.46}, "ground_state": {"method": "r²SCAN+U", "program": "dft", "energy_above_hull_meV_per_atom": 1, "magnetic_order": "ferromagnetic", "kind_of_order_is_decided_in_this_method": false}, "notes_on_the_results": {"notes": ["The cheapest pair is La2–Mo1 (3.78 Å), whose exchange takes 3.46 eV.", "The mean distance to the atoms that were nearest to each site goes from 2.51 to 2.34 Å with Mo on La2's site (7 O, which end at 2.03 to 3.14 Å) and from 2.12 to 2.37 Å with La on Mo1's site (6 O, which end at 2.30 to 2.50 Å). Those atoms are each site's nearest before the swap, and needn't be so afterwards. The distances that shorten by 0.4 Å or more, to under 3.6 Å, are 1 Mo–O from 2.50 to 2.03 Å, 2 Mo–O from 2.56 to 2.14 Å, 1 La–O from 3.69 to 2.87 Å, 2 La–O from 3.69 to 3.28 Å, 1 Mo–O from 3.96 to 3.48 Å, 2 O–O from 3.60 to 3.06 Å and 2 more, which may include new bonds. In all, 1 Mo and 2 O move by 0.6 to 0.8 Å.", "The exchanged atoms' moments: Mo +1.6 μB, against +1.7 on its own site. Each is counted in a sphere whose size follows the atom's shortest bond, so part of a change can come from that. The crystal's gap in r²SCAN+U is 1.07 eV, and the swap leaves no level deep in it, and no free electrons or holes.", "With a U, electrons can settle in several states. Those beside the swap weren't fully searched, and no start moved an electron between atoms, so a lower state may have been missed.", "One La lies 6.7 Å away, about as far as the supercell reaches, yet its bond to one O, which is 4.5 Å from the defect, goes from 2.50 to 2.35 Å. So the distortion may be that of the defect and its copies together, and a lone one's may differ. A learned potential (PET-OMat) gave DFT its first guesses. It also pushed the atoms around this pair to look for other minima, and the lowest that it reached in that way led DFT to a higher form. Also relaxed: La2–Mo1 (3.78 Å) from a pushed guess, 0.10 eV higher; La1–Mo1 (3.44 Å), 0.50 eV higher. Further pairs were relaxed only with that potential, which puts La2–Mo2 (3.45 Å), La2–Mo2 (3.66 Å), La1–Mo2 (3.49 Å) and La2–Mo2 (3.57 Å) higher, though it can misrank them.", "The remaining notes are on the crystal's structure and ground state.", "The magnetic order is undecided, since the lowest states are too close to rank with confidence.", "The gap depends on the order: in r²SCAN+U and on the same k-points, another state, with opposed spins and no net moment, has a gap that is 0.07 eV wider."]}, "run_times": {"this_property": ["The learned potential PET-OMat, relaxations of a supercell with an antisite pair (88 atoms, 6 defect positions): 94 s on 16 vCPUs (AMD EPYC).", "r²SCAN+U relaxation in a fixed cell, 5 runs (88 atoms, 2×2×2 k-mesh, spin-polarised): from 94 s (8 steps) to 3.0 min (7 steps) on 16 vCPUs (AMD EPYC), summing to 11 min.", "r²SCAN+U single point, 7 runs (spin-polarised): from 16 s (44 atoms, 16 k-points) to 4.6 min (88 atoms, 3×3×3 k-mesh) on 16 vCPUs (AMD EPYC), summing to 12 min.", "Together these used 6.7 vCPU-hours.", "Its runs, timed or not, include those on the perfect crystal."]}}